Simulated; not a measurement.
{"formula": "Sr2Ge", "space_group": "Pnma", "property": "pair of antisites", "of": {"defect": "Ge and Sr on each other's sites", "charge": 0}, "method": {"name": "r²SCAN supercell, relaxed in a fixed cell", "program": "dft", "known_error": "It wasn't checked against measurement; in our tests larger cells changed it by up to 0.52 eV, and may change it by more where the two atoms aren't neighbours or leave their sites."}, "notes": ["Two nearby atoms of unlike elements, from among Ge and Sr, were exchanged in a supercell of 72 atoms that repeats every 12.6 Å, and all atoms were relaxed in the fixed cell.", "Only the neutral defect was calculated, though in a crystal with a gap a charged one may cost less.", "An element's sites are numbered in the order in which the structure lists them."], "values": {"energy_to_exchange_two_nearby_atoms_eV": 4.26}, "structure": {"cell": {"a": 8.161, "b": 5.166, "c": 9.586}, "sites": [["Sr", "4c", 0.018, 0.25, 0.1737], ["Sr", "4c", 0.1502, 0.25, 0.5793], ["Ge", "4c", 0.2533, 0.25, 0.8994]], "relaxed_in": "r²SCAN", "starting_structure": "a measured one from the Crystallography Open Database"}, "ground_state": {"method": "r²SCAN", "program": "dft", "energy_above_hull_meV_per_atom": 0, "magnetic_order": "none"}, "notes_on_the_results": {"notes": ["The cheapest pair that stays exchanged is Ge–Sr2 (3.18 Å), whose exchange takes 4.26 eV.", "The mean distance to the atoms that were nearest to each site goes from 3.29 to 3.84 Å with Sr on Ge's site (6 Sr and 1 Ge, which end at 2.99 to 4.39 Å) and from 3.21 to 3.11 Å with Ge on Sr2's site (1 Sr and 3 Ge, which end at 2.63 to 4.01 Å). Those atoms are each site's nearest before the swap, and needn't be so afterwards. The distances that shorten by 0.4 Å or more, to under 3.6 Å, are 2 Ge–Sr from 3.86 to 3.08 Å, 2 Ge–Sr from 3.86 to 3.23 Å, 1 Ge–Sr from 4.04 to 3.20 Å, 1 Ge–Sr from 3.85 to 3.37 Å, 1 Ge–Ge from 3.20 to 2.63 Å, 1 Ge–Sr from 4.99 to 3.45 Å and 1 more, which may include new bonds. In all, 3 Sr and 1 Ge move by 0.7 to 1.5 Å.", "It has a moment of 2.00 μB. The crystal's gap in r²SCAN is 0.67 eV, and the swap leaves 2.0 electrons in it, about 0.3 eV above the valence band. Further filled levels lie up to about 0.2 eV above the valence band.", "One Sr lies 9.8 Å away, about as far as the supercell reaches, yet its bond to one Ge, which is 7.1 Å from the defect, goes from 3.85 to 3.66 Å. So the distortion may be that of the defect and its copies together, and a lone one's may differ. A learned potential (PET-OMat) finds that Ge–Sr2 (3.18 Å) goes back, so DFT started that pair from the undistorted crystal. DFT also relaxed that pair again after a random shake of the nearby atoms, which breaks any symmetry, and from two further structures that the potential suggested. A shake led to the form that counts. From two of the potential's structures the pair went back. Other minima may still be lower. Also relaxed: Ge–Sr2 (3.18 Å) from the undistorted crystal, 0.20 eV higher. Ge–Sr1 (3.47 Å), Ge–Sr2 (3.20 Å), Ge–Sr1 (3.26 Å), Ge–Sr2 (3.24 Å), Ge–Sr1 (3.85 Å) and Ge–Sr2 (4.93 Å) don't count, since on relaxing one of the two atoms goes back to its own site. But the exchange of Ge–Sr1 (3.85 Å) then leaves another defect, with an atom of Ge 1.9 Å from the nearest Ge site. That takes only about 2.7 eV, on the relaxation's k-points and with no further check, so the crystal may disorder more easily than its swap suggests.", "The remaining notes are on the crystal's structure and ground state.", "At its size, the gap in r²SCAN is typically 20 to 40% too narrow, by our tests, and can be under half the real one."]}, "run_times": {"this_property": ["The learned potential PET-OMat, relaxations of a supercell with an antisite pair, 2 runs (72 atoms): 69 s (5 defect positions) and 94 s (2 defect positions) on 16 vCPUs (AMD EPYC).", "r²SCAN relaxation in a fixed cell, 15 runs (72 atoms, 4 k-points): from 72 s (10 steps) to 16 min (spin-polarised, 34 steps) on 16 vCPUs (AMD EPYC), summing to 57 min.", "r²SCAN single point, 18 runs (72 atoms, 4 k-points, spin-polarised): 60 s to 2.7 min each on 16 vCPUs (AMD EPYC), summing to 32 min.", "r²SCAN single point, 2 runs (12 atoms): 9 s (24 k-points) and 17 s (96 k-points) on 4 vCPUs (AMD EPYC).", "r²SCAN relaxation in a fixed cell, 7 runs (72 atoms, 4 k-points): from 61 s (6 steps) to 4.0 min (spin-polarised, 5 steps) on 16 vCPUs (Intel Xeon), summing to 14 min.", "r²SCAN single point, 13 runs (72 atoms, spin-polarised): from 68 s (4 k-points) to 5.2 min (16 k-points) on 16 vCPUs (Intel Xeon), summing to 29 min.", "The learned potential PET-OMat, relaxations of a supercell with an antisite pair, after pushes and from DFT's structure (72 atoms): 1.8 min on 4 vCPUs (AMD EPYC).", "Together these used 36 vCPU-hours.", "Its runs, timed or not, include those on the perfect crystal."]}}